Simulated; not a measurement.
{"material": "amorphous B₄₈N₄₀Si₁₂ at 2.225 g/cm³", "family": "covalent amorphous films", "design": {"base": "B", "second": "N", "second_percent": 40, "third": "Si", "third_percent": 12, "fourth": null, "fourth_percent": 0, "packing": 71}, "nominal_atomic_percent": {"B": 48.0, "N": 40.0, "Si": 12.0}, "method": "One cell of this glass, which learned potentials quenched from the melt and DFT then relaxed. One cell's values scatter about the glass's. Springs hindered gas molecules from forming while it was hot, and where there is Si they also hinder any O from bonding to C or H. The density is an input. So fast a quench leaves far more dangling bonds than a real film has, and the composition may really crystallise or unmix. VASP then calculated the cells in r²SCAN+rVV10 at one k-point, without spin. A cell counts as relaxed if no force is over 0.15 eV/Å. A learned potential proposes how the ions follow a strain or a field, and directions in which it slides are pinned. That can leave one cell's modulus a fifth too high. The moduli are Voigt's averages, an upper bound. Neighbours are counted within 0.4 Å of the sum of their covalent radii but not across four-membered rings, and their means are over the atoms other than hydrogen. The mean bond length averages each kind of bond's median, and leaves out bonds to hydrogen. The formation energy is from the elements' crystals and molecules, whose runs had their own cutoff and k-meshes, with no correction. The electrons' responses are plain r²SCAN's. The spectrum is of independent electrons on a finer mesh, with the empty bands raised by HSE06's shift. The index is at 633 nm, from ε∞ in a finite field, with that spectrum's dispersion. A defect's absorption can pull a cell's index below √ε∞.", "check_against_measurements": {"summary": "Against measurements on deposited films, at their measured densities, this method's mean error, and its root-mean-square error in a change, were: Young's modulus 15% high and 31% (9 cases, and 4 with no value); index 31% high and 76% (10 cases, and 7 with no value); dielectric constant κ 4% low and 23% (13 cases, and 1 with no value). Over amorphous materials of all sorts, they were 1% high and 2% for 50 bond lengths, and 1% high and 13% for 53 coordination numbers. The index did no better than predicting no change. No formation energy or thermal conductivity was compared.", "properties": {"Young's modulus": {"bar": "missed, with an error in a change of 31%, against a bar of 22% and 143% for predicting no change", "least_change_taken_as_resolved": "37%"}, "dielectric constant κ": {"bar": "missed, with an error in a change of 23%, against a bar of 15% and 40% for predicting no change", "least_change_taken_as_resolved": "27%"}, "mean bond length": {"bar": "missed, with an error in a change of 2.7% among films, against a bar of 2% and 22% for predicting no change", "least_change_taken_as_resolved": "4%"}, "mean coordination number": {"bar": "missed, with an error in a change of 13% (15% among films), against a bar of 10% and 69% for predicting no change", "least_change_taken_as_resolved": "17%"}}, "failed": {"refractive index": "an error in a change of 76%, against a bar of 3.5% and 18% for predicting no change"}}, "atoms_in_the_cell": {"B": 48, "N": 40, "Si": 12}, "density_g_per_cm3": 2.225, "youngs_modulus_gpa": 180.591, "mean_coordination": 3.4, "mean_bond_length_angstrom": 1.632, "formation_energy_ev_per_atom": -0.778, "pressure_gpa": 1.546, "bulk_modulus_gpa": 112.659, "shear_modulus_gpa": 73.242, "failures": [], "structure_from_the_learned_potential": {"cubic_cell_side_angstrom": 10.186, "positions_angstrom": {"B": [[7.693, 2.217, 0.085], [6.509, 7.281, 3.968], [8.865, 2.199, 6.224], [4.478, 4.992, 9.502], [4.812, 3.793, 0.412], [2.476, 4.731, 4.735], [0.151, 8.822, 10.177], [6.524, 9.865, 4.005], [7.937, 6.005, 8.137], [3.754, 6.152, 8.455], [9.56, 7.172, 1.876], [2.48, 7.318, 4.729], [2.951, 0.767, 1.716], [2.505, 2.196, 4.854], [8.9, 9.846, 6.186], [4.595, 6.025, 4.818], [1.734, 7.692, 1.122], [7.893, 3.466, 8.135], [7.721, 8.654, 2.303], [0.394, 8.617, 4.924], [8.356, 8.593, 8.172], [7.646, 0.937, 2.233], [0.396, 3.432, 4.989], [4.636, 3.485, 4.854], [8.835, 4.743, 6.215], [8.87, 7.288, 6.201], [4.652, 8.129, 0.132], [6.506, 4.76, 3.974], [2.225, 6.762, 9.418], [3.541, 3.039, 2.147], [0.469, 1.119, 0.787], [1.599, 1.769, 1.67], [1.736, 8.462, 9.447], [3.792, 4.652, 7.916], [7.978, 0.925, 8.115], [2.5, 9.859, 4.818], [7.683, 4.731, 0.107], [4.636, 0.951, 4.847], [7.616, 3.482, 2.198], [6.529, 2.22, 3.981], [8.024, 5.939, 2.442], [0.4, 0.934, 5.017], [4.374, 3.223, 7.591], [3.956, 6.547, 0.004], [2.396, 6.171, 0.906], [8.536, 9.995, 0.185], [3.747, 5.189, 1.01], [4.623, 8.577, 4.863]], "N": [[0.304, 7.971, 1.221], [9.298, 0.936, 5.651], [9.314, 8.572, 5.626], [8.243, 7.302, 7.505], [3.207, 0.935, 4.905], [8.242, 9.85, 7.468], [9.55, 6.103, 2.805], [1.08, 2.18, 4.846], [3.2, 3.472, 4.861], [8.095, 4.737, 7.452], [7.073, 3.484, 3.525], [9.991, 0.121, 0.171], [7.602, 0.865, 9.563], [7.059, 0.941, 3.531], [7.81, 4.73, 1.516], [7.035, 8.591, 3.531], [7.665, 3.457, 9.553], [7.57, 5.982, 9.526], [3.158, 6.024, 4.778], [9.159, 6.011, 5.612], [2.098, 3.131, 1.969], [8.099, 2.188, 7.452], [1.067, 9.875, 4.763], [8.635, 8.626, 9.602], [7.965, 9.879, 1.592], [3.194, 8.581, 4.873], [5.333, 2.217, 4.75], [4.086, 1.683, 2.111], [8.059, 7.342, 1.652], [1.059, 4.646, 4.6], [5.309, 4.76, 4.767], [9.317, 3.467, 5.687], [5.329, 9.857, 4.797], [6.089, 8.509, 10.161], [7.031, 6.018, 3.536], [4.411, 4.18, 1.805], [1.068, 7.397, 4.577], [5.302, 7.302, 4.752], [7.767, 2.199, 1.503], [4.788, 2.003, 7.535]], "Si": [[3.597, 8.164, 8.559], [2.415, 1.52, 9.713], [2.05, 10.082, 8.045], [7.471, 7.513, 0.064], [5.952, 0.01, 9.758], [1.872, 5.122, 8.241], [4.38, 0.49, 8.109], [0.103, 6.021, 4.314], [0.819, 3.241, 9.217], [4.654, 1.755, 0.451], [3.167, 9.095, 1.017], [1.533, 4.373, 0.893]]}}, "structure_relaxed_by_dft": {"cubic_cell_side_angstrom": 10.186, "positions_angstrom": {"B": [[7.714, 2.23, 0.078], [6.493, 7.289, 3.96], [8.83, 2.205, 6.191], [4.52, 4.956, 9.552], [4.875, 3.723, 0.504], [2.469, 4.736, 4.752], [0.1, 8.781, 10.12], [6.51, 9.872, 4.007], [7.92, 6.012, 8.111], [3.766, 6.317, 8.256], [9.548, 7.168, 1.862], [2.473, 7.328, 4.726], [2.894, 0.714, 1.865], [2.502, 2.2, 4.896], [8.863, 9.847, 6.15], [4.587, 6.032, 4.826], [1.678, 7.677, 1.029], [7.884, 3.471, 8.114], [7.706, 8.666, 2.291], [0.382, 8.625, 4.908], [8.347, 8.597, 8.135], [7.658, 0.946, 2.228], [0.382, 3.436, 4.994], [4.632, 3.491, 4.862], [8.803, 4.746, 6.184], [8.839, 7.292, 6.167], [4.66, 8.164, 0.136], [6.495, 4.772, 3.966], [2.314, 6.755, 9.397], [3.488, 3.026, 2.207], [0.518, 1.019, 0.848], [1.57, 1.756, 1.759], [1.723, 8.412, 9.383], [4.258, 4.81, 7.925], [7.969, 0.928, 8.085], [2.494, 9.867, 4.836], [7.66, 4.745, 0.081], [4.636, 0.959, 4.888], [7.609, 3.493, 2.184], [6.522, 2.229, 3.978], [7.994, 5.95, 2.417], [0.389, 0.938, 5.032], [4.48, 3.295, 7.53], [3.978, 6.588, 10.179], [2.427, 6.16, 0.882], [8.551, 10.0, 0.183], [3.816, 5.21, 0.984], [4.62, 8.584, 4.874]], "N": [[0.274, 7.951, 1.181], [9.266, 0.94, 5.621], [9.293, 8.574, 5.597], [8.221, 7.308, 7.477], [3.205, 0.939, 4.95], [8.201, 9.849, 7.435], [9.538, 6.098, 2.78], [1.076, 2.186, 4.887], [3.196, 3.479, 4.895], [8.075, 4.741, 7.429], [7.062, 3.494, 3.507], [10.023, 0.097, 0.166], [7.638, 0.875, 9.549], [7.039, 0.948, 3.512], [7.779, 4.744, 1.492], [7.016, 8.6, 3.516], [7.655, 3.464, 9.536], [7.548, 5.994, 9.502], [3.148, 6.031, 4.786], [9.132, 6.015, 5.581], [2.052, 3.125, 1.973], [8.064, 2.193, 7.421], [1.059, 9.883, 4.762], [8.67, 8.628, 9.57], [7.98, 9.886, 1.588], [3.189, 8.59, 4.882], [5.338, 2.228, 4.766], [4.03, 1.655, 2.185], [8.037, 7.356, 1.632], [1.05, 4.647, 4.598], [5.303, 4.766, 4.761], [9.281, 3.473, 5.649], [5.333, 9.864, 4.825], [6.104, 8.549, 10.111], [7.005, 6.028, 3.507], [4.365, 4.14, 1.802], [1.059, 7.405, 4.558], [5.298, 7.306, 4.758], [7.801, 2.21, 1.496], [4.603, 2.01, 7.503]], "Si": [[3.617, 8.266, 8.545], [2.441, 1.434, 9.741], [1.91, 10.004, 8.014], [7.473, 7.536, 0.029], [5.971, 0.046, 9.749], [2.395, 4.806, 8.794], [4.255, 0.553, 8.224], [0.093, 6.023, 4.298], [0.855, 3.166, 9.058], [4.71, 1.7, 0.581], [3.17, 9.047, 1.105], [1.44, 4.378, 0.924]]}}, "run_times": ["melt and quenches on learned NEPs in LAMMPS, and an anneal on PET-MAD-S 1.6, 6 runs (100 atoms): 3,433 to 5,553 s each on 4 vCPUs (AMD EPYC, Intel Xeon).", "r²SCAN+rVV10 relaxation in VASP, 3 runs (100 atoms): 575 to 985 s each on 16 vCPUs (AMD EPYC).", "r²SCAN response to a field in VASP (100 atoms): 939 s on 16 vCPUs (Intel Xeon).", "r²SCAN response to a field in VASP (again, by damped steps, as the Born charges had missed their sum rule) (100 atoms): 6,498 s on 16 vCPUs (AMD EPYC).", "r²SCAN+rVV10 force constants in VASP (100 atoms): 612 s on 16 vCPUs (AMD EPYC).", "r²SCAN+rVV10 elastic constants in VASP, 3 runs (100 atoms): 717 to 1,080 s each on 16 vCPUs (AMD EPYC, Intel Xeon).", "HSE06 levels in VASP (100 atoms): 83 s on 16 vCPUs (AMD EPYC).", "r²SCAN optical spectrum in VASP (100 atoms): 305 s on 16 vCPUs (Intel Xeon)."]}